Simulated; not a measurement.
{"formula": "Cs3Ac2US6", "space_group": "C2/m", "property": "effective masses", "method": {"name": "r²SCAN+rVV10 without spin–orbit coupling or phonons, as the bare bands' conductivity masses, averaged over each edge's carriers at 300 K", "program": "The DFT code and BoltzTraP2 26.3.1"}, "notes": ["A carrier's mass is the harmonic mean over directions.", "The distance to the next band is the least at one k-point, among the states within 0.1 eV of the edge.", "The moments are held in their order, which a real crystal may have lost at 300 K. Another order, even of nearly the same energy, can halve or double a heavy mass.", "Values are capped at 50 mₑ. A heavier mass is only rough, and the interpolation's noise can make it far too light.", "In reality an actinide's 5f bands are much changed by spin–orbit coupling and by correlation, which are left out, so the figures for any edge that is made of them are only a rough guide.", "The remaining notes are on the crystal's structure and ground state.", "A partly filled 5f shell has several states in r²SCAN, and a calculation can end in one that is up to 0.1 eV per atom above the lowest, with another gap and another ranking of the magnetic orders.", "The ground state's moments on uranium are the spins alone, without the orbital moments that spin–orbit coupling brings. The real moments on uranium, and their order, may be quite different, or they may vanish.", "r²SCAN puts the filled 5f levels of uranium too high and the empty ones too low, so the real gap may be much wider than r²SCAN's.", "The ground state's two gaps alone don't show whether spin–orbit coupling has inverted the bands.", "With spin–orbit coupling a gap in r²SCAN+rVV10 is usually too narrow, unless the bands are inverted, so it needn't be nearer the real one than the gap without.", "r²SCAN+rVV10 can choose the wrong magnetic order, or give one to a crystal that really has none."], "caution": "Some of these results are doubtful; see the notes after them.", "values": {"electron_mass_mₑ": 0.53, "electron_masses_by_direction_mₑ": {"along a": 0.49, "along b": 0.52, "normal to the ab plane": 0.6}, "electron_density_of_states_mass_mₑ": 1.2, "effective_density_of_conduction_states_at_300_K_per_cm3": 3.1e+19, "distance_to_the_next_conduction_band_of_its_spin_eV": 0.0, "hole_mass_mₑ": 39, "hole_masses_by_direction_mₑ": {"at 4° from a": 18, "along b": "over 50", "at 4° from the normal to the ab plane": "over 50"}, "hole_density_of_states_mass_mₑ": 13, "effective_density_of_valence_states_at_300_K_per_cm3": 1.2e+21, "distance_to_the_next_valence_band_of_its_spin_eV": 0.01}, "structure": {"cell": {"a": 7.564, "b": 13.117, "c": 8.437, "beta": 107.46}, "sites": [["Cs", "2a", 0, 0, 0], ["Cs", "4g", 0, 0.3313, 0], ["Ac", "4h", 0, 0.1664, 0.5], ["U", "2d", 0, 0.5, 0.5], ["S", "4i", 0.2445, 0, 0.6925], ["S", "8j", 0.2236, 0.34, 0.6913]], "relaxed_in": "r²SCAN+rVV10", "starting_structure": "a calculated one from the Alexandria database"}, "ground_state": {"method": "r²SCAN+rVV10", "program": "dft", "energy_above_hull_meV_per_atom": 10, "magnetic_order": "antiferromagnetic"}, "notes_on_the_results": {"notes": ["Spin–orbit coupling, which is left out, takes much of r²SCAN+rVV10's gap, so the real masses may be far from these, and even several times lighter.", "Holes: 17.5 mₑ at 4° from a, 64 along b and 220 at 4° from the normal to the ab plane, with a harmonic mean of 38.8. Their density-of-states mass, with all bands and valleys, is 13.1 mₑ. At the edge's own wavevector, the next band of its spin lies 0.06 eV lower. Among the states within 0.1 eV of the edge, that vertical distance falls to about 0.01 eV.", "The gap of these bands, 0.30 eV, is well under HSE06's, 1.21, so their edges may be other states than the real ones, or have other shapes.", "The magnetic cell is twice as large as the crystal's primitive cell. That folds the bands, so the next band can be the same one, brought from another wavevector."], "on_the_method": {"known_error": "We have no test on magnets or on bands as narrow as its holes', whose masses depend strongly on the functional, and whose real carriers often hop as small polarons."}}, "run_times": {"this_property": ["r²SCAN+rVV10 single point with band energies, 6 runs (24 atoms, 64 k-points, spin-polarised): from 7.2 min (bands at 32 k-points) to 18 min (bands at 203 k-points) on 16 vCPUs (Intel Xeon), summing to 78 min.", "BoltzTraP2, band interpolation and Boltzmann transport (24 atoms, 16 bands, 531 irreducible k-points): 23 s on 4 vCPUs (AMD EPYC).", "Together these used 21 vCPU-hours."]}}